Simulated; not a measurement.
{"formula": "K3B6O10Br", "space_group": "R3m", "property": "the band gap as a Kohn–Sham gap plus an explicit derivative discontinuity", "method": {"name": "the GLLB-SC potential, starting from the crystal as relaxed in r²SCAN", "program": "GPAW 26.7.0", "in_general": "Kuisma and colleagues' potential (2010) models exact exchange, and jumps when an electron is added. It runs self-consistently on the ground state's structure, in any antiferromagnetic order, without spin–orbit coupling. Against measured gaps (Tran and Blaha's list, 2017), at measured cells, ours err by 0.35 eV without bias for 29 common s–p semiconductors. They average 0.8 eV too high for 19 wide-gap insulators, and 0.9 too low for four copper(I) compounds. GPAW gives the levels and the discontinuity, and our own scripts find the band edges. Any check in JDFTx uses pseudopotentials from an atomic solver of our own, since it can't read GPAW's files."}, "values": {"band_gap_in_GLLB-SC_in_eV": null, "excess_of_the_least_direct_gap_over_the_band_gap_in_GLLB-SC_in_eV": null}, "structure": {"cell": {"a": 10.114, "c": 8.859}, "sites": [["K", "9b", 0.1527, 0.8473, 0], ["B", "9b", 0.1501, 0.8499, 0.5538], ["B", "9b", 0.2461, 0.7539, 0.3359], ["O", "3a", 0, 0, 0.6624], ["O", "9b", 0.2222, 0.7778, 0.4928], ["O", "18c", 0.1002, 0.4328, 0.2572], ["Br", "3a", 0, 0, 0.2205]], "relaxed_in": "r²SCAN", "starting_structure": "a measured one from the Crystallography Open Database"}, "notes_on_the_results": {"notes": ["Band gap in GLLB-SC, by GPAW, on the structure that r²SCAN gave: not settled, since the electrons did not reach self-consistency."]}, "run_times": {"this_calculation": ["GPAW, GLLB-SC ground state and band-edge search, with its SCF unconverged (20 atoms, 54 k-points): 16 min on 16 vCPUs (Intel Xeon)."]}}